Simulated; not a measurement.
{"material": "amorphous SiO₂/largely crystalline HfO₂ with an oxide layer of 75% P and 25% La", "family": "dipole layers between amorphous silica and largely crystalline hafnia", "design": {"dopant": "La", "codopant": "P", "share": 75}, "added_cations_1e14_per_cm2": {"La": 1.81, "P": 5.44}, "method": "Learned potentials made this structure. NEP89 quenched the two films, and PET-MAD relaxed them, and then, with every mass set to 25 u, melted the middle of the stack at 5000 K, held it at 3200 K for 4.5 ps, cooled it to 1400 K in 9 ps and then to 100 K, and relaxed it. r²SCAN at 500 eV (PAW, Γ point, dipole correction) then relaxed it for up to 12 steps, towards 0.12 eV/Å. Atoms tagged 0 stayed where the potentials put them, and those tagged 2 moved as one body. The undoped stacks' and crystalline oxides' values were calculated beforehand in the DFT code, with the same PAW files. A threshold shift is the vacuum step of a blank, which is the same stack with a layer of HfO₂, less this stack's. In trials with P alone, no chain of bonds joined the silica to the hafnia in 3 of 16 cells. The shift of such a cell is that of two separate faces with the oxide between them, and not of a bonded gate stack.", "check_against_measurements": "This method missed its check: for six elements, differences between mean shifts were 0.32 V off, where 0.25 was allowed and predicting no change gives 0.44. That supports a large change's direction, and not its size. The other quantities are unchecked. No measured shift was compared for P.", "limits": "There is no silicon channel, gate metal or fixed charge, and the layer was put at the interface by hand. The potentials have no explicit long-range electrostatics. PET-MAD's energies favour large dipoles more than r²SCAN's do, so it probably exaggerates differences between layers. The slab's free faces can set its gap. The melt's height is fixed by an assumed volume for each oxide, which the added thickness mostly repeats.", "note": "This is one small glass. Its step scatters from glass to glass by 0.6 to 1.2 V, depending on the layer, so only the mean of many is a prediction. A state's shares are as the DFT code divides it among the atoms, and another division would give other shares.", "zero_of_the_shifts": "The blank only adds HfO₂ to HfO₂, which should shift nothing, yet its vacuum step lies 0.26 ± 0.05 V from that of the stack with no layer, for an unknown cause. So the zero of these shifts is unsure by about that much, and those from the blank were mostly more negative than the measured ones.", "threshold_shift_of_all_cells_V": {"mean": -0.51, "standard_error": 0.103, "cells": 127, "mean_from_the_stack_with_no_layer": -0.246}, "r2SCAN": {"vacuum_step_hafnia_less_silica_eV": -0.757, "slab_gap_eV": 4.464, "highest_filled_state_shares": {"O": 0.96, "Si": 0.0, "Hf": 0.04, "La": 0.0, "P": 0.0}, "lowest_empty_state_shares": {"O": 0.58, "Si": 0.09, "Hf": 0.23, "La": 0.08, "P": 0.02}, "threshold_shift_V": -0.923, "largest_force_left_eV_per_angstrom": 0.069, "dopants": {"La": {"effective_coordination_number": 4.07, "oxygen_bond_angstrom": 2.317, "share_of_its_oxygens_on_Si": 0.4, "share_of_its_oxygens_on_Hf": 0.3}, "P": {"effective_coordination_number": 3.85, "oxygen_bond_angstrom": 1.532, "share_of_its_oxygens_on_Si": 0.26, "share_of_its_oxygens_on_Hf": 0.52}}, "Si_O_Si_bridges": 44, "oxygens_on_one_Si": 8, "O_O_bonds": 0}, "structure_from_the_learned_potentials": {"cell_angstrom": [10.5, 10.5, 30.0], "elements": "O O Si O O Si O Si Si O O O Si O O O O O O O O O O Si O O O O O Si Si O Si Si O O O O Si O O O O Si Si O Si Si Si O O Si Si O Si O O O Si O O O Si O Si O O Si O O O Si O O Hf O O O Hf O Hf O O O O O O Hf O O Hf O O O O O Hf O Hf O Hf O Hf O Hf Hf O Hf Hf Hf O Hf O O Hf O O Hf O Hf O Hf O O O O O O O O Hf Hf O Hf O O O O Hf O Hf O O O O La O O O O O O O O P O O O P P La O O O P P P O O O", "tags": "10111001000001111011110001100110010111100010001010000010110100100001101012122121121112211211112112221122221222212121212211221221111211122221121211111111111111111111111111", "positions_angstrom": [[6.701, 6.893, 11.1], [4.267, 9.809, 8.734], [1.32, 1.017, 11.327], [0.917, 5.661, 19.05], [10.434, 0.992, 10.501], [1.011, 0.326, 6.687], [6.202, 9.382, 6.813], [7.584, 10.316, 12.254], [4.406, 6.244, 7.155], [1.91, 1.123, 5.585], [3.037, 5.492, 7.546], [6.726, 3.792, 5.126], [10.164, 8.204, 6.574], [1.234, 6.554, 9.801], [8.095, 9.993, 13.798], [1.436, 10.229, 12.314], [9.424, 3.314, 11.345], [7.624, 4.59, 7.544], [2.607, 8.954, 10.427], [5.992, 0.061, 12.359], [1.257, 2.344, 12.279], [2.527, 0.969, 10.229], [8.337, 10.475, 7.804], [10.288, 6.881, 9.115], [7.386, 8.302, 8.852], [1.973, 4.064, 9.363], [8.029, 9.161, 11.264], [5.408, 3.419, 7.407], [9.9, 5.67, 8.109], [2.51, 9.034, 12.054], [4.983, 10.292, 13.568], [10.489, 1.35, 7.392], [3.357, 1.663, 6.112], [1.854, 5.237, 10.48], [8.288, 2.269, 6.472], [0.865, 4.904, 11.741], [3.226, 5.468, 11.398], [2.438, 5.517, 14.282], [7.749, 7.825, 10.367], [9.252, 4.658, 5.622], [2.946, 2.609, 7.393], [0.332, 9.541, 5.961], [3.806, 9.431, 12.947], [2.288, 4.052, 7.721], [7.985, 3.82, 6.154], [8.599, 2.178, 9.108], [9.096, 1.902, 10.606], [4.647, 9.438, 7.193], [2.786, 10.136, 9.287], [0.233, 6.815, 5.939], [1.908, 10.267, 7.911], [6.268, 4.406, 8.397], [8.918, 1.454, 7.71], [4.84, 5.424, 5.79], [3.922, 5.138, 14.914], [10.433, 8.205, 8.188], [2.273, 7.54, 12.616], [6.422, 3.929, 9.903], [7.622, 9.087, 7.467], [9.196, 7.056, 10.273], [4.16, 0.255, 6.34], [5.475, 5.844, 8.364], [0.19, 3.583, 12.317], [4.175, 7.852, 6.946], [10.364, 5.351, 6.577], [8.543, 8.26, 6.414], [1.026, 4.237, 6.72], [3.055, 6.166, 12.887], [4.608, 5.916, 13.566], [4.233, 2.712, 5.196], [8.112, 1.213, 11.667], [5.255, 3.833, 5.811], [7.665, 7.334, 19.801], [6.694, 0.78, 24.814], [6.838, 2.61, 20.685], [6.697, 4.28, 24.824], [1.443, 0.778, 24.815], [0.263, 8.738, 14.66], [2.738, 9.52, 24.446], [0.945, 10.024, 18.893], [6.378, 5.967, 20.69], [9.464, 2.528, 23.055], [5.485, 0.991, 21.211], [8.285, 2.782, 19.091], [0.287, 2.64, 19.402], [9.136, 7.78, 24.867], [6.742, 6.026, 22.862], [7.373, 2.385, 17.187], [5.544, 4.154, 21.23], [6.739, 9.53, 22.857], [1.849, 5.993, 20.781], [7.963, 4.624, 20.683], [2.805, 7.757, 20.558], [5.72, 7.779, 21.305], [6.743, 2.536, 22.86], [9.139, 5.814, 18.086], [9.617, 4.397, 19.59], [1.491, 6.024, 22.862], [2.741, 2.524, 24.448], [6.695, 7.781, 24.816], [7.154, 9.252, 20.626], [9.264, 1.316, 17.405], [7.99, 9.526, 24.441], [4.211, 9.522, 23.055], [0.077, 0.778, 23.341], [7.991, 2.526, 24.445], [5.876, 9.607, 19.253], [7.991, 6.027, 24.447], [2.74, 6.022, 24.45], [0.076, 7.777, 23.341], [3.884, 7.774, 24.872], [4.653, 0.597, 19.441], [3.889, 4.272, 24.874], [7.999, 0.8, 20.756], [5.325, 7.774, 23.344], [0.322, 7.821, 21.216], [4.213, 6.024, 23.062], [9.521, 0.875, 19.437], [1.443, 7.774, 24.817], [0.08, 4.277, 23.345], [0.975, 3.999, 16.693], [1.59, 9.285, 20.811], [9.135, 0.774, 24.866], [9.462, 9.528, 23.049], [4.612, 5.529, 16.335], [3.883, 0.769, 24.868], [1.493, 2.534, 22.861], [0.291, 0.669, 21.176], [2.77, 4.212, 20.675], [2.866, 0.883, 20.443], [0.476, 5.817, 17.073], [5.33, 4.276, 23.349], [3.83, 3.51, 14.755], [1.743, 2.538, 20.79], [0.237, 4.426, 21.269], [4.216, 2.526, 23.061], [1.489, 9.525, 22.858], [9.139, 4.275, 24.868], [5.325, 0.774, 23.342], [8.673, 9.473, 19.08], [8.322, 7.763, 17.914], [1.446, 4.277, 24.823], [3.38, 9.843, 18.227], [9.463, 6.027, 23.058], [2.089, 1.38, 17.547], [0.386, 2.047, 16.004], [4.348, 1.163, 14.21], [5.926, 2.013, 18.787], [1.5, 9.79, 16.476], [1.761, 7.252, 16.223], [10.228, 8.027, 17.109], [6.707, 4.366, 17.219], [5.978, 2.988, 13.61], [5.527, 2.371, 16.089], [5.05, 2.505, 14.677], [5.842, 9.54, 14.755], [10.254, 3.701, 13.889], [7.35, 0.776, 15.793], [5.851, 5.6, 17.418], [2.034, 10.404, 17.848], [6.43, 4.842, 11.938], [9.692, 5.671, 15.394], [5.316, 5.671, 18.841], [6.615, 6.869, 17.085], [0.769, 8.415, 15.991], [9.057, 4.5, 14.691], [7.34, 9.905, 15.189], [7.883, 8.854, 16.09], [8.654, 3.368, 15.671], [8.06, 4.913, 13.659]]}, "structure_after_r2SCAN": {"cell_angstrom": [10.5, 10.5, 30.0], "elements": "O O Si O O Si O Si Si O O O Si O O O O O O O O O O Si O O O O O Si Si O Si Si O O O O Si O O O O Si Si O Si Si Si O O Si Si O Si O O O Si O O O Si O Si O O Si O O O Si O O Hf O O O Hf O Hf O O O O O O Hf O O Hf O O O O O Hf O Hf O Hf O Hf O Hf Hf O Hf Hf Hf O Hf O O Hf O O Hf O Hf O Hf O O O O O O O O Hf Hf O Hf O O O O Hf O Hf O O O O La O O O O O O O O P O O O P P La O O O P P P O O O", "tags": "10111001000001111011110001100110010111100010001010000010110100100001101012122121121112211211112112221122221222212121212211221221111211122221121211111111111111111111111111", "positions_angstrom": [[6.686, 6.968, 11.101], [4.267, 9.809, 8.734], [1.309, 1.031, 11.292], [0.79, 5.747, 18.733], [10.404, 0.972, 10.505], [1.011, 0.326, 6.687], [6.202, 9.382, 6.813], [7.505, 10.359, 12.123], [4.406, 6.244, 7.155], [1.91, 1.123, 5.585], [3.037, 5.492, 7.546], [6.726, 3.792, 5.126], [10.164, 8.204, 6.574], [1.25, 6.562, 9.741], [7.987, 10.018, 13.656], [1.413, 10.258, 12.289], [9.467, 3.338, 11.255], [7.624, 4.59, 7.544], [2.505, 8.945, 10.359], [5.9, 0.038, 12.174], [1.279, 2.382, 12.209], [2.528, 0.975, 10.207], [8.337, 10.475, 7.804], [10.288, 6.881, 9.115], [7.386, 8.302, 8.852], [1.958, 4.042, 9.346], [8.062, 9.238, 11.157], [5.408, 3.419, 7.407], [9.9, 5.67, 8.109], [2.397, 9.007, 11.984], [4.878, 10.266, 13.38], [10.489, 1.35, 7.392], [3.357, 1.663, 6.112], [1.848, 5.246, 10.421], [8.288, 2.269, 6.472], [0.872, 4.945, 11.697], [3.213, 5.512, 11.316], [2.239, 5.469, 14.143], [7.767, 7.848, 10.361], [9.252, 4.658, 5.622], [2.946, 2.609, 7.393], [0.332, 9.541, 5.961], [3.752, 9.315, 12.811], [2.288, 4.052, 7.721], [7.985, 3.82, 6.154], [8.599, 2.178, 9.108], [9.088, 1.915, 10.597], [4.647, 9.438, 7.193], [2.78, 10.139, 9.275], [0.233, 6.815, 5.939], [1.908, 10.267, 7.911], [6.268, 4.406, 8.397], [8.918, 1.454, 7.71], [4.84, 5.424, 5.79], [3.715, 5.097, 14.784], [10.433, 8.205, 8.188], [2.081, 7.524, 12.524], [6.406, 3.91, 9.89], [7.622, 9.087, 7.467], [9.204, 7.06, 10.274], [4.16, 0.255, 6.34], [5.475, 5.844, 8.364], [0.202, 3.608, 12.242], [4.175, 7.852, 6.946], [10.364, 5.351, 6.577], [8.543, 8.26, 6.414], [1.026, 4.237, 6.72], [2.894, 6.178, 12.804], [4.426, 5.953, 13.509], [4.233, 2.712, 5.196], [8.042, 1.286, 11.629], [5.255, 3.833, 5.811], [7.544, 7.378, 19.508], [6.562, 0.82, 24.462], [6.702, 2.657, 20.354], [6.565, 4.319, 24.472], [1.311, 0.818, 24.462], [0.08, 8.838, 14.37], [2.606, 9.56, 24.093], [0.828, 10.084, 18.553], [6.266, 6.018, 20.382], [9.332, 2.568, 22.703], [5.345, 0.998, 20.858], [8.168, 2.802, 18.787], [0.182, 2.679, 18.99], [9.003, 7.82, 24.514], [6.61, 6.066, 22.51], [7.227, 2.428, 16.926], [5.423, 4.194, 20.89], [6.607, 9.57, 22.505], [1.739, 6.036, 20.447], [7.843, 4.665, 20.324], [2.688, 7.792, 20.208], [5.577, 7.837, 20.956], [6.611, 2.576, 22.508], [9.028, 5.87, 17.768], [9.502, 4.432, 19.24], [1.359, 6.064, 22.51], [2.609, 2.564, 24.096], [6.563, 7.821, 24.464], [6.999, 9.315, 20.295], [9.117, 1.311, 17.102], [7.858, 9.566, 24.089], [4.079, 9.562, 22.703], [-0.055, 0.818, 22.989], [7.859, 2.566, 24.093], [5.78, 9.681, 18.869], [7.859, 6.067, 24.095], [2.607, 6.062, 24.098], [-0.056, 7.817, 22.989], [3.752, 7.814, 24.52], [4.518, 0.64, 19.09], [3.757, 4.312, 24.522], [7.864, 0.848, 20.447], [5.193, 7.814, 22.992], [0.207, 7.867, 20.863], [4.081, 6.064, 22.71], [9.383, 0.892, 19.135], [1.31, 7.814, 24.465], [-0.052, 4.317, 22.993], [0.931, 4.134, 16.438], [1.484, 9.317, 20.467], [9.003, 0.814, 24.514], [9.33, 9.568, 22.697], [4.396, 5.507, 16.184], [3.751, 0.809, 24.516], [1.361, 2.574, 22.509], [0.165, 0.732, 20.831], [2.64, 4.249, 20.307], [2.733, 0.919, 20.102], [0.394, 5.938, 16.776], [5.198, 4.316, 22.996], [3.636, 3.478, 14.546], [1.605, 2.586, 20.429], [0.115, 4.433, 20.91], [4.084, 2.566, 22.709], [1.357, 9.565, 22.506], [9.007, 4.315, 24.516], [5.193, 0.814, 22.99], [8.571, 9.499, 18.81], [8.2, 7.786, 17.642], [1.314, 4.316, 24.471], [3.259, 9.77, 17.93], [9.331, 6.067, 22.706], [2.134, 1.4, 17.278], [0.317, 2.134, 15.887], [4.204, 1.14, 13.974], [5.788, 2.075, 18.489], [1.382, 9.894, 16.153], [1.642, 7.382, 15.885], [10.114, 8.121, 16.82], [6.535, 4.395, 16.97], [5.807, 3.003, 13.437], [5.323, 2.363, 15.895], [4.869, 2.49, 14.479], [5.721, 9.535, 14.581], [10.202, 3.716, 13.783], [7.159, 0.822, 15.576], [5.69, 5.633, 17.174], [1.959, 10.422, 17.544], [6.228, 4.92, 11.871], [9.568, 5.754, 15.134], [5.165, 5.735, 18.593], [6.465, 6.88, 16.798], [0.623, 8.524, 15.686], [8.967, 4.531, 14.497], [7.198, 9.941, 15.01], [7.753, 8.906, 15.91], [8.551, 3.439, 15.507], [7.981, 4.857, 13.43]]}, "run_times": ["melt and quench of 2 cells with the learned potential PET-MAD, 64 runs (170 atoms): 2,454 to 5,757 s each on 4 vCPUs (AMD EPYC, Intel Xeon).", "r²SCAN relaxation, 128 runs (170 atoms): 108 to 1,222 s each on 16 vCPUs (AMD EPYC, Intel Xeon).", "HSE06 single point, 4 runs (170 atoms): 408 to 921 s each on 16 vCPUs (AMD EPYC, Intel Xeon)."]}